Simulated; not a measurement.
{"formula": "Ti4NiAl11", "space_group": "P4mm", "property": "magnetic ground state among collinear orders", "method": {"name": "r²SCAN", "program": "dft", "known_error": "On metals of V to Ni other than oxides and halides in our tests, it told rightly whether a magnet has a net moment or is an antiferromagnet in 82 of 96, made strong magnets' net moments 14% too large on average, and gave moments to 13 of 22 that have no magnetic order. Its competing phases and elements may have used any of our builds. Put on one zero, their energies agreed within 0.13 meV per atom in nine of ten, but about one magnetic run in fifty ended in another state."}, "notes": ["The moments are spins alone, and a site's is that within a sphere whose radius is about 0.4 of its atom's shortest bond.", "A label such as Ti1 counts that element's sites, in the structure's order.", "Plain r²SCAN's moments in the antiferromagnetic metals that we tested were about right where the measured ones are large, but 1 to 2 μB too high where those are about 2 μB or less. Plain r²SCAN also gives moments, small or large, to many metals that have no magnetic order."], "caution": "Some of these results are doubtful; see the notes after them.", "structure": {"cell": {"a": 3.879, "c": 16.181}, "sites": [["Ti", "1a", 0, 0, 0], ["Ti", "1a", 0, 0, 0.2404], ["Ti", "1b", 0.5, 0.5, 0.4984], ["Ti", "1b", 0.5, 0.5, 0.7315], ["Ni", "1a", 0, 0, 0.4951], ["Al", "1a", 0, 0, 0.7396], ["Al", "1b", 0.5, 0.5, 0.2534], ["Al", "1b", 0.5, 0.5, 0.9939], ["Al", "2c", 0.5, 0, 0.1213], ["Al", "2c", 0.5, 0, 0.3793], ["Al", "2c", 0.5, 0, 0.6095], ["Al", "2c", 0.5, 0, 0.8659]], "relaxed_in": "r²SCAN", "starting_structure": "a calculated one from the Materials Project"}, "values": {"magnetic_order": "antiferromagnetic", "kind_of_order_is_decided_in_this_method": false, "net_moment_μB_per_formula_unit": 0.0, "site_moments_μB": {"Ti1": [0.04, -0.04], "Ti2": [0.21, -0.21], "Ti3": [0.57, -0.57], "Ti4": [0.11, -0.11], "Ni": [0.49, -0.49]}, "list_of_orders": [{"order": "the ground state's order (spins opposed in none of the Ti3–Ti3 pairs at 3.88 Å and all of the Ni–Ti2 pairs at 12.06 Å)", "energy_meV_per_magnetic_atom": -1.6}, {"order": "parallel spins", "energy_meV_per_magnetic_atom": 0}, {"order": "spins opposed in half of the Ti3–Ti3 pairs at 3.88 Å (0.4 μB on only half of the Ti and no moment on Ni)", "energy_meV_per_magnetic_atom": 42}]}, "ground_state": {"method": "r²SCAN", "program": "dft", "energy_above_hull_meV_per_atom": 58}, "notes_on_the_results": {"notes": ["By their coarse meshes of k-points, the list's energies can be several meV off.", "The magnetic order is undecided, since the lowest states are too close to rank with confidence. One of them has a net moment of 1.4 μB per formula unit, and the values are for another. Spins are parallel out to 15.99 Å, and opposed in all of the Ni–Ni pairs at 16.18 Å and in all of the Ti3–Ti3 pairs at 16.18 Å. That leaves out the Ti atoms with smaller moments. The spins form alternating (001) layers, 16.2 Å apart.", "This is the lowest state found from ten collinear starts. The list's distances and energies, per magnetic atom, are from rougher runs with fewer k-points, on the structure relaxed from parallel spins. With the full k-points, and relaxed only where that promised a gain, this state lies 0.8 meV per magnetic atom below parallel spins. Relaxing this order promised next to no gain, so its structure is the one to which the parallel start relaxed. The list leaves out further states, from +43 up. The atoms that count as magnetic here are 1/4 of the Ti and all of the Ni."]}}